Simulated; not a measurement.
{"formula": "GdGa2", "space_group": "P6/mmm", "property": "optical response and colour of a metal", "method": {"name": "r²SCAN", "program": "dft", "known_error": "In our tests on 21 metals, its reflectance near 633 nm missed the measured one by 4 percentage points in the median, but by 19 to 28 in copper, TiN and AuAl₂, and in an earlier test by 38 in VN."}, "notes": ["The spectrum is that of independent particles, without local fields or spin–orbit coupling. The free electrons' damping isn't calculated, but taken as 0.1 eV. The transitions between bands are smeared by 0.1 eV, and their lifetimes, which would smooth peaks and dips, are left out.", "A reflectance is a flat surface's at normal incidence, and the colour is that of its mirror reflection in daylight. They and ε are means over polarisations. The film is free-standing and has that mean ε, and the sunlight is AM1.5G. The sphere is far smaller than the wavelength, and a value for a range is a mean over photon energy. The dip is the lowest clear local minimum from 390 to 750 nm, and its place is only rough.", "These are the figures of the magnetic order that is given, and can change much with that order. The plasma energy and colour can be far off if the moments are false. r²SCAN misplaces the f levels of Gd, so the transitions from or to them are unreliable.", "The lowest plasmon is taken as the first energy at which ε₁ rises through zero with an ε₂ under 2, or under 5 if that zero is sharp. The strongest peak of energy loss can lie far higher. Over 8 eV ε₁ often grazes zero, so the plasmon can be many eV wide, and another zero could have counted. Its energy hasn't been tested against measurement.", "The remaining notes are on the crystal's structure and ground state.", "r²SCAN can choose the wrong magnetic order in a metal."], "caution": "The crystal's structure or ground state is in some doubt; see the notes after the results.", "values": {"unscreened_plasma_energy_of_free_electrons_eV": 4.08, "polarisation_of_plasmon_and_onset": "across c", "lowest_plasmon_eV": 14.04, "interband_onset_eV": null, "reflectance_percent": {"450 nm": 44, "550 nm": 42, "633 nm": 48, "650 nm": 51}, "permittivity_at_633_nm": {"ε1": -0.07, "ε2": 14}, "dip_in_reflectance": {"wavelength_nm": 560, "reflectance_percent": 42}, "interband_ε2": {"0.5 eV": 26, "0.75 eV": 15, "1 eV": 10, "1.25 eV": 13, "1.5 eV": 24, "2 eV": 13, "3 eV": 15, "5 eV": 11}, "plasmonic_quality_−ε1/ε2_at_633_nm": 0.0, "colour_CIELAB": {"L*": 72, "a*": 3, "b*": -1, "C*": 3}, "sunlight_absorbed_by_an_opaque_piece_percent": 50, "daylight_through_a_10_nm_film_percent": 33, "width_of_hyperbolic_range_eV": null, "absorption_of_a_small_sphere_in_water_um2_per_um3": {"400 to 700 nm": 14, "700 to 1350 nm": 5.9}, "mean_interband_ε2_from_800_to_2500_nm": 16}, "structure": {"cell": {"a": 4.197, "c": 4.183}, "sites": [["Gd", "1a", 0, 0, 0], ["Ga", "2d", "1/3", "2/3", 0.5]], "relaxed_in": "r²SCAN", "starting_structure": "a measured one from the Crystallography Open Database"}, "ground_state": {"method": "r²SCAN", "program": "dft", "energy_above_hull_meV_per_atom": 0, "magnetic_order": "antiferromagnetic"}, "notes_on_the_results": {"notes": ["The free electrons' plasma energy is 4.08 eV (4.3 across c and 3.7 along c). The plasmon is given for light polarised across c, where the crystal conducts best. That polarisation's ε₁ first rises through zero at 0.97 eV, but with an ε₂ of 13 that is too damped to count as a plasmon. The lowest zero that is sharp, or has little loss, is the plasmon at 14.04 eV.", "Up to 8 eV, the mean ε₂ of the transitions between bands has a local peak of 28 at 1.6 eV. For light polarised across c, the ε₂ of the transitions between bands is already over 1 at 0.3 eV, the lowest energy that is looked at, so no onset is given. A clear window, in which it stays under 1 just above the plasmon, is looked for only where the plasmon lies under 5 eV.", "At 633 nm, by axis, ε is −2.7 + 16i across c and 5.3 + 10i along c. Depending on the polarisation, it reflects 53% across c and 37% along c, a contrast of 17 points by the unrounded values.", "Between 0.5 and 5 eV, a small sphere of it in water absorbs with its most prominent peak at 1.04 eV, where its cross-section for each volume is 8.1 μm² per μm³ and ε is −3.9 + 9.3i for the polarisation that absorbs most. By 5 eV that cross-section has risen further, to 49. The sphere's plasmon needs ε₁ near −3.5 and a small ε₂.", "From 3.87 eV to 4.36 eV, ε₁ is negative for one polarisation and positive for another, and that is the widest of several such stretches. But to count as hyperbolic it has to be larger in size than ε₂ in both, and no such range is 0.05 eV wide. Within that stretch it comes nearest at 4.22 eV, where ε is −1.5 + 14i across c and 1.4 + 11i along c.", "The order of its spins splits polarisations that the structure makes alike, so its contrast between polarisations and any hyperbolic range may owe something to that order, and aren't given as values.", "The remaining notes are on the crystal's structure and ground state.", "Learned potentials relaxed some other structures of this formula and put them higher, and DFT didn't calculate them, so one may still be lower."]}, "run_times": {"this_property": ["r²SCAN single point with independent-particle optics (6 atoms, 2,048 k-points, 61 empty bands, spin-polarised): 28 min on 16 vCPUs (AMD EPYC)."]}}